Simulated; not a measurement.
{"formula": "NiS2", "space_group": "Pa-3", "property": "the paramagnet's gap, local moments and mass enhancement, from its d electrons' repulsion", "method": {"name": "DFT+DMFT, starting from the crystal as relaxed in r²SCAN", "program": "w2dynamics 1.1.5; Quantum ESPRESSO 7.5; TRIQS 4.0.2", "settings": {"double_counting": "following", "kelvin": 600, "anion_u": true}, "run_in": "r²SCAN+DMFT at 600 K", "by_quantity": ["band gap: r²SCAN+DMFT at 600 K, paramagnetic"], "in_general": "Dynamical mean-field theory solves open d shells' density–density repulsion by quantum Monte Carlo, without magnetic order, spin–orbit coupling or correlations between atoms. It starts from DFT, with a fixed U lowering anions' p levels. U is from linear response (±0.5 eV), and J 70% of the atom's. Gaps are mostly within 1 eV of measurement (Fe₂O₃'s is nearly doubled), γ within about threefold. Some Mott insulators stay metallic. Its bands are r²SCAN's, or PBEsol's if that loop fails, lets a d count run away or loses a high spin. In our tests, whose pseudopotentials kept their model core charges, its gaps on r²SCAN's and PBEsol's bands differed by up to about 0.8 eV, either way. On r²SCAN's bands with those pseudopotentials, over a third of the high-spin oxides of Mn, Fe and Co didn't settle, and so got no values. On PBEsol's, the fluoride MnF₂'s gap is 2 to 4 eV too narrow. Quantum ESPRESSO gives the bands and U. TRIQS gives the orbitals and lattice sums, and w2dynamics the Monte Carlo, which TRIQS repeats. Our own scripts run the loop, fit the self-energy, and derive gaps, masses and γ.", "caveats": ["A broad band may give none, though it holds many states. The gap is found from a self-energy that is continued from imaginary frequencies, so gaps that differ by under about 0.4 eV may differ only by noise.", "Hund's coupling, the double counting and the use of a U on anions were chosen here to suit measured gaps, masses and heat capacities, perhaps including this crystal's."]}, "values": {"paramagnet's_state_by_DMFT_(insulator_semimetal_bad_metal_damped_metal_or_Fermi_liquid)": "insulator", "paramagnet's_gap_by_DMFT_in_eV": 1.8, "magnetic_ions'_share_of_the_states_at_the_poorer_edge_of_the_gap_by_DMFT_taken_as_0_if_there_is_no_gap_or_a_wide_band_sets_it_in_%": 43, "mass_enhancement_by_DMFT": null, "electronic_heat_capacity_coefficient_γ_by_DMFT_per_formula_unit_in_mJ/(mol_K²)": null, "paramagnet's_largest_lasting_local_moment_along_one_axis_by_DMFT_in_μB": 1.7, "largest_instantaneous_local_moment_along_one_axis_by_DMFT_in_μB": 1.82}, "structure": {"cell": {"a": 5.695}, "sites": [["Ni", "4a", 0, 0, 0], ["S", "8c", 0.3953, 0.3953, 0.3953]], "relaxed_in": "r²SCAN", "starting_structure": "a measured one from the Crystallography Open Database"}, "notes_on_the_results": {"notes": ["DFT+DMFT of the paramagnet at 600 K, by w2dynamics and TRIQS on Quantum ESPRESSO's r²SCAN bands without spin (with a GGA's pseudopotentials, remade without their model core charges). The p levels are lowered by a fixed U, from linear response in other compounds: 3 eV on S. The d shells have U from linear response in PBEsol and J at 70% of the free atom's: 8.8 and 0.93 eV for Ni.", "The paramagnet is an insulator, with a gap of 1.8 eV, where the bands have none. In their nearest 0.5 eV, the main bodies of states are 43% Ni d on the filled side and 67% Ni d on the empty one. They begin 0.3 eV further apart than the gap's edges, so the few states that set it may be of another kind.", "Ni's d shell holds 8.18 electrons with its share of the bonds (8.75 in the bands), and that number fluctuates by ±0.48. Electrons in each orbital, lowest level first: t₂g 1.97 × 2; t₂g 1.98; eg 1.13 × 2.", "Ni's moment is 1.82 μB at any instant, as a root mean square along one axis, and 1.74 μB of that lasts rather than being screened. Its d states peak at about −2.7 and +1.3 eV from the middle of the gap. Peaks that lie over 1 eV away are rough, and may merge. A broad band may give none, though it holds many states. The gap is found from a self-energy that is continued from imaginary frequencies, so gaps that differ by under about 0.4 eV may differ only by noise."], "on_the_method": {"caveats": ["In their nearest 0.5 eV, the main bodies of states are 43% Ni d on the filled side and 67% Ni d on the empty one. They begin 0.3 eV further apart than the gap's edges, so the few states that set it may be of another kind."]}}, "run_times": {"this_calculation": ["Quantum ESPRESSO, DFPT@PBEsol linear-response Hubbard U with its ground state (12 atoms, 1 perturbed atom, coarse k- and q-meshes): 3.4 min on 16 vCPUs (AMD EPYC)."]}}